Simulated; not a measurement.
{"formula": "Cu6ZnIn", "space_group": "P-6m2", "property": "plasma frequency and Fermi velocity", "method": {"name": "r²SCAN", "program": "The DFT code and BoltzTraP2 26.3.1", "known_error": "In our tests on 28 metals, its plasma frequencies missed the measured ones by 13% in the median and were mostly too high, most of all in the magnets Fe and FeSn, at 1.7 and 2.6 times the measured."}, "notes": ["BoltzTraP2 interpolated the bands from 1040 irreducible k-points. The sums over the Fermi surface are at 300 K, without spin–orbit coupling. The plasma frequency is Drude's, unscreened. All electrons are taken to have one mean free path λ, which isn't calculated. Correlations that make electrons heavier are left out."], "values": {"plasma_frequency_eV": 7.9, "rms_fermi_velocity_1e5_m_per_s": 10.4, "resistivity_times_mean_free_path_1e-16_ohm_m2": 8.71, "lowest_plasma_frequency_eV": 7.38, "highest_plasma_frequency_eV": 8.85, "resistivity_times_mean_free_path_along_best_axis_1e-16_ohm_m2": 6.96, "resistivity_times_mean_free_path_along_worst_axis_1e-16_ohm_m2": 9.96}, "structure": {"cell": {"a": 5.274, "c": 4.276}, "sites": [["Cu", "3j", 0.5082, 0.4918, 0], ["Cu", "3k", 0.832, 0.168, 0.5], ["Zn", "1a", 0, 0, 0], ["In", "1d", "1/3", "2/3", 0.5]], "relaxed_in": "r²SCAN", "starting_structure": "a calculated one from the Open Quantum Materials Database"}, "ground_state": {"method": "r²SCAN", "program": "dft", "energy_above_hull_meV_per_atom": 35, "magnetic_order": "none"}, "notes_on_the_results": {"notes": ["The plasma frequency is 7.38 eV in the ab plane and 8.85 along c, with a root mean square of 7.90. On their own k-mesh, these sums have 0.28 states per eV and atom at the Fermi level.", "The resistivity times λ is 9.96 × 10⁻¹⁶ Ω m² in the ab plane and 6.96 along c, with a harmonic mean of 8.71.", "The remaining notes are on the crystal's structure and ground state.", "Another structure of this formula, one from Alexandria in space group Pmm2, lies 7 meV per atom below the crystal."]}, "run_times": {"this_property": ["r²SCAN single point with band energies, 2 runs (8 atoms, 576 k-points): 20 s (bands at 72 k-points) and 32 s (bands at 168 k-points) on 4 vCPUs (Intel Xeon).", "r²SCAN single point with band energies, 5 runs (8 atoms, 576 k-points): from 10 s (bands at 320 k-points) to 33 s (bands at 1,040 k-points) on 16 vCPUs, summing to 2.0 min.", "BoltzTraP2, band interpolation and Boltzmann transport, 4 runs (8 atoms, 5 bands): from 15 s (72 irreducible k-points) to 26 s (1,040 irreducible k-points) on 4 vCPUs (AMD EPYC), summing to 73 s.", "Together these used 40 vCPU-minutes."]}}